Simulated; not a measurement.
{"formula": "C9H15N9OZn", "space_group": "Cc", "property": "orbital make-up of the electronic states", "method": {"name": "r²SCAN+rVV10, with Löwdin's projections of the states", "program": "our DFT code", "known_error": "In our tests on 61 crystals, our DFT code and VASP agreed within 0.05 eV on a centre and 1 point on a share nine times in ten, but another choice of orbitals often changes a share by 10 to 60% of itself, and typically moves a centre by 0.1 eV, or by 0.3 for an early metal's d and 0.7 for a metal's p."}, "notes": ["Our DFT code projects the states on free atoms' orbitals, made orthogonal by Löwdin's method, and our own script averages over energy, so counts and shares are approximate.", "A shell's centre is the mean energy of the middle 80% of its filled states, over all its element's atoms, and its marks are the means around their 10% and 90% points. Its count includes its share of the bonds, so a formally empty shell has one too.", "What a shell has below the lowest energy that is counted, as in the 2s bands of N, O and F, is left out, so its count can be short.", "In our tests against measurement (in arXiv:1505.05245 and arXiv:2007.11150), r²SCAN put the d states of Zn and Cd 1.6 to 3.2 eV too high.", "Energies are from the valence-band top, and states are counted down to −12 eV, or −17 for Zn 3d. A shell may have gaps between its marks, so its centre is a mean and needn't be a level. Weight in a distant band can pull a mark far out, and the centre too.", "The shares of the highest filled and the lowest empty state are means over any states that are degenerate with them. Those within 0.3 eV can differ, since a flatter band nearby can outweigh that state.", "The rest of the states lies in shells that aren't named, such as most elements' outer s, or in no orbital, as between the atoms. Most metals' empty p shells aren't projected on, so their neighbours' counts and shares take in part of that weight.", "The remaining notes are on the crystal's structure and ground state.", "The gap in r²SCAN+rVV10 is typically 20 to 30% too narrow, by our tests."], "caution": "The crystal's structure or ground state is in some doubt; see the notes after the results.", "values": {"filled_shells": {"Zn 3d": {"electrons_per_atom": 9.9, "centre_eV": -4.66, "lower_mark_eV": -5.8, "upper_mark_eV": -2.5}, "C 2p": {"electrons_per_atom": 2.8, "centre_eV": -4.68, "lower_mark_eV": -8.3, "upper_mark_eV": -2.0}, "O 2p": {"electrons_per_atom": 4.7, "centre_eV": -2.71, "lower_mark_eV": -6.4, "upper_mark_eV": -0.2}, "N 2p": {"electrons_per_atom": 3.3, "centre_eV": -4.09, "lower_mark_eV": -9.8, "upper_mark_eV": -1.0}, "H 1s": {"electrons_per_atom": 0.7, "centre_eV": -4.58, "lower_mark_eV": -8.2, "upper_mark_eV": -1.9}}, "shares_within_0.3_eV_of_the_valence_band_top_percent": {"N 2p": 47, "O 2p": 26, "H 1s": 16, "C 2p": 9, "the rest": 2}, "shares_within_0.3_eV_of_the_conduction_band_bottom_percent": {"N 2p": 89, "C 2p": 3, "H 1s": 2, "the rest": 6}, "shares_of_the_highest_filled_state_percent": {"N 2p": 47, "O 2p": 25, "H 1s": 17, "C 2p": 10, "the rest": 2}, "shares_of_the_lowest_empty_state_percent": {"N 2p": 86, "H 1s": 3, "C 2p": 2, "the rest": 8}}, "structure": {"cell": {"a": 12.701, "b": 13.66, "c": 8.909, "beta": 122.56}, "sites": [["Zn", "4a", 0.0025, 0.1564, -0.0064], ["C", "4a", 0.024, 0.4149, 0.5706], ["C", "4a", 0.1018, 0.2632, 0.7475], ["C", "4a", 0.2085, 0.3196, 0.6156], ["C", "4a", 0.2099, 0.1932, 0.8104], ["C", "4a", 0.2657, 0.2183, 0.2766], ["C", "4a", 0.2884, 0.2362, 0.7422], ["C", "4a", 0.3217, 0.1194, 0.3234], ["C", "4a", 0.3634, 0.4337, 0.0486], ["C", "4a", 0.4618, 0.4892, 0.204], ["O", "4a", 0.0168, 0.2566, 0.7761], ["N", "4a", 0.005, 0.0775, 0.1989], ["N", "4a", 0.0197, 0.0397, 0.8737], ["N", "4a", 0.0897, 0.1027, 0.3693], ["N", "4a", 0.0986, 0.033, 0.4734], ["N", "4a", 0.111, 0.3348, 0.6519], ["N", "4a", 0.1338, 0.3376, 0.1589], ["N", "4a", 0.1462, 0.2396, 0.1576], ["N", "4a", 0.2411, 0.3749, 0.2735], ["N", "4a", 0.3259, 0.302, 0.3492], ["H", "4a", 0.0729, 0.4848, 0.6171], ["H", "4a", 0.1654, 0.299, 0.4759], ["H", "4a", 0.1727, 0.1208, 0.7549], ["H", "4a", 0.261, 0.3872, 0.6386], ["H", "4a", 0.2609, 0.1872, 0.9554], ["H", "4a", 0.2648, 0.0676, 0.2164], ["H", "4a", 0.271, 0.4568, 0.0159], ["H", "4a", 0.3082, 0.1817, 0.6714], ["H", "4a", 0.3681, 0.448, 0.9322], ["H", "4a", 0.3261, 0.0934, 0.4427], ["H", "4a", 0.3774, 0.2645, 0.8517], ["H", "4a", 0.4164, 0.1221, 0.3516], ["H", "4a", 0.374, 0.3559, 0.0792], ["H", "4a", 0.4547, 0.091, 0.1064], ["H", "4a", 0.477, 0.0881, 0.9255]], "relaxed_in": "r²SCAN+rVV10", "starting_structure": "a measured one from the Crystallography Open Database"}, "ground_state": {"method": "r²SCAN+rVV10", "program": "our DFT code", "energy_above_hull_meV_per_atom": 192, "magnetic_order": "none"}, "notes_on_the_results": {"notes": ["The remaining notes are on the crystal's structure and ground state.", "Its volume ends 5% smaller than in the measured structure from which it began."]}, "run_times": {"this_property": ["Our DFT code, r²SCAN+rVV10 single point with density of states (70 atoms, 36 k-points, 392-point k-mesh for the density of states): 4.2 min on 16 vCPUs (AMD EPYC)."]}}